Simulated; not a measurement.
{"formula": "LaMg2MnN4", "space_group": "Pmn2_1", "property": "orbital make-up of the electronic states", "method": {"name": "r²SCAN, with Löwdin's projections of the states", "program": "our DFT code", "known_error": "In our tests on 61 crystals, our DFT code and VASP agreed within 0.05 eV on a centre and 1 point on a share nine times in ten, but another choice of orbitals often changes a share by 10 to 60% of itself, and typically moves a centre by 0.1 eV, or by 0.3 for an early metal's d and 0.7 for a metal's p."}, "notes": ["Our DFT code projects the states on free atoms' orbitals, made orthogonal by Löwdin's method, and our own script averages over energy, so counts and shares are approximate.", "A shell's centre is the mean energy of the middle 80% of its filled states, over all its element's atoms, and its marks are the means around their 10% and 90% points. Its count includes its share of the bonds, so a formally empty shell has one too.", "What a shell has below the lowest energy that is counted, as in the 2s bands of N, O and F, is left out, so its count can be short.", "Energies are from the valence-band top, and states are counted down to −12 eV. A shell may have gaps between its marks, so its centre is a mean and needn't be a level. Weight in a distant band can pull a mark far out, and the centre too.", "The shares of the highest filled and the lowest empty state are means over any states that are degenerate with them. Those within 0.3 eV can differ, since a flatter band nearby can outweigh that state.", "The rest of the states lies in shells that aren't named, such as most elements' outer s, or in no orbital, as between the atoms. Most metals' empty p shells aren't projected on, so their neighbours' counts and shares take in part of that weight.", "The d shell of La is wide enough to take in part of the neighbours' states, so its weight in the filled states can be too high.", "The f shell of La is empty in the free atom, so its count is mixed in from other states, and its weight in the filled states depends much on the projection.", "r²SCAN puts the empty f levels of La too low, so their share of the lowest empty states can be too high.", "The remaining notes are on the crystal's structure and ground state.", "r²SCAN can choose the wrong magnetic order, or give one to a crystal that really has none."], "caution": "The crystal's structure or ground state is in some doubt; see the notes after the results.", "values": {"filled_shells": {"La 5d": {"electrons_per_atom": 1.5, "centre_eV": -3.29, "lower_mark_eV": -5.0, "upper_mark_eV": -1.2}, "La 4f": {"electrons_per_atom": 0.2, "centre_eV": -2.38, "lower_mark_eV": -4.3, "upper_mark_eV": -0.7}, "Mn 3d": {"electrons_per_atom": 5.0, "centre_eV": -3.83, "lower_mark_eV": -5.2, "upper_mark_eV": -0.7}, "N 2p": {"electrons_per_atom": 4.4, "centre_eV": -3.09, "lower_mark_eV": -4.9, "upper_mark_eV": -1.2}}, "shares_within_0.3_eV_of_the_valence_band_top_percent": {"N 2p": 52, "Mn 3d": 36, "La 5d": 5, "La 4f": 2, "the rest": 6}, "shares_within_0.3_eV_of_the_conduction_band_bottom_percent": {"Mn 3d": 40, "N 2p": 29, "La 5d": 14, "La 4f": 3, "the rest": 14}, "shares_of_the_highest_filled_state_percent": {"N 2p": 53, "Mn 3d": 35, "La 5d": 5, "La 4f": 2, "the rest": 5}, "shares_of_the_lowest_empty_state_percent": {"Mn 3d": 42, "N 2p": 24, "La 5d": 10, "La 4f": 4, "the rest": 19}, "other_spins_edge_below_the_valence_band_top_eV": 0.99, "other_spins_edge_above_the_conduction_band_bottom_eV": 0.59, "top_and_bottom_have_opposite_spins": false}, "structure": {"cell": {"a": 7.055, "b": 5.747, "c": 5.432}, "sites": [["La", "2a", 0, 0.1443, 0], ["Mg", "4b", 0.2438, 0.3415, 0.4888], ["Mn", "2a", 0, 0.8069, 0.482], ["N", "2a", 0, 0.1206, 0.5231], ["N", "2a", 0, 0.7577, 0.1583], ["N", "4b", 0.2037, 0.6779, 0.6128]], "relaxed_in": "r²SCAN", "starting_structure": "a calculated one from the Alexandria database"}, "ground_state": {"method": "r²SCAN", "program": "our DFT code", "energy_above_hull_meV_per_atom": 82, "magnetic_order": "ferromagnetic", "kind_of_order_is_decided_in_this_method": false}, "notes_on_the_results": {"notes": ["The remaining notes are on the crystal's structure and ground state.", "The magnetic order is undecided, since the lowest states are too close to rank with confidence.", "The gap depends on the order: in r²SCAN and on the same k-points, another state, with opposed spins and no net moment, has a gap that is 0.18 eV wider.", "Without a U, the gap in r²SCAN of a compound with moments on an open d shell can be several times too narrow."]}, "run_times": {"this_property": ["Our DFT code, r²SCAN single point with density of states (16 atoms, 120 k-points, 800-point k-mesh for the density of states, spin-polarised): 93 s on 16 vCPUs (AMD EPYC)."]}}